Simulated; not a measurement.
{"formula": "V2O5", "space_group": "Pmmn", "property": "point defect", "of": {"defect": "C on O's site", "site": ["O", "2a", 0.25, 0.25, 1.0064]}, "method": {"name": "DD-RSH-CAM supercell at one k-point, with the atoms held where r²SCAN+rVV10 left them after a search in PBEsol, and corrected for its size", "program": "VASP 6.6.1, with our DFT code for the band gap and the permittivities, and pydefect 0.10.1 for the correction", "known_error": "Four deep acceptors' levels were 0.4 to 1.2 eV deeper than measured."}, "notes": ["Charges from +4 to −2 were calculated, in a supercell of 112 atoms whose images lie 11.0 Å apart. There, at one mean-value k-point, away from Γ, VASP relaxed 24 defect structures with PBEsol, and then, with r²SCAN+rVV10, the best at each charge that the defect held. A relaxation stops, often at its first step in the second functional, once it is predicted to gain under 4 meV more in the first or 8 meV in the second, and that gain is counted. One that runs out of steps may have up to 50 meV left. The size correction (after Kumagai and Oba) uses a static permittivity of 5 to 27 by axis. Of three sites it is on the one that is lowest at a charge of −2, by 0.07 and 0.87 eV in PBEsol. Its other charges were started only there, and on another site its levels may differ.", "The remaining notes are on the crystal's structure and ground state.", "A real form can lie above another if it is made at high pressure or temperature. DFT can also misrank two forms, as r²SCAN puts rutile above anatase, and hcp Co above bcc.", "In our tests on thirteen oxides of pentavalent V, the gap in r²SCAN was from 13% narrower than the measured one to 30% wider, and more often wider."], "caution": "Some of these results are doubtful; see the notes after them.", "structure": {"origin_choice": 2, "cell": {"a": 3.535, "b": 11.564, "c": 4.222}, "sites": [["V", "4e", 0.25, 0.1018, 0.1118], ["O", "2a", 0.25, 0.25, 1.0064], ["O", "4e", 0.25, 0.1032, 0.4852], ["O", "4e", 0.25, 0.5687, 0.9962]], "relaxed_in": "r²SCAN+rVV10", "starting_structure": "a measured one from the Crystallography Open Database"}, "values": {"host_band_gap_eV": 4.48, "stable_charges": null, "transition_levels": [{"charges": "+4/+3", "above_valence_band_eV": 1.09, "below_conduction_band_eV": 3.39}, {"charges": "+3/+2", "above_valence_band_eV": null, "below_conduction_band_eV": null}, {"charges": "+2/+1", "above_valence_band_eV": null, "below_conduction_band_eV": null}, {"charges": "+1/0", "above_valence_band_eV": null, "below_conduction_band_eV": null}]}, "ground_state": {"method": "r²SCAN+rVV10", "program": "our DFT code", "energy_above_hull_meV_per_atom": 13, "magnetic_order": "none"}, "notes_on_the_results": {"notes": ["VASP then ran DD-RSH-CAM on five of the defect's structures and on the perfect cell, with the atoms held. Those are the states that were stable in r²SCAN or might become so, and the hybrid hasn't tested any other charge. The valence-band top is the perfect cell's highest level, moved by r²SCAN's step from its k-point to the true top, and the gap of 4.5 eV is DD-RSH-CAM's by our DFT code. DD-RSH-CAM's share of exact exchange falls from 100% at short range to 19% at long range, which is the inverse of the crystal's electronic permittivity, and is half way between at 0.4 Å. Where a band edge is made of d levels whose shell isn't full, DD-RSH-CAM's gap can be far too wide: by 1 to 3 eV in the monoxides from MnO to NiO (Liu et al., 2020, J. Phys.: Condens. Matter 32, 015502). In our tests it is 0.7 eV too wide in TiO₂, whose shell is empty, and in LiCoO₂, whose cobalt has no moment, it is 6.5 eV where HSE06 gives 4.2.", "As the Fermi level rises through the gap, the defect's charge seems to go from +4 to +3, then +2, then +1, then 0. (+4/+3) lies 1.09 eV above the valence-band top and 3.39 eV below the conduction-band bottom. (+3/+2) isn't settled: at a charge of +2, a further electron may well be held like the one before it, but this method can't show by how much. (+2/+1) isn't settled: at a charge of +2, a further electron may well be held like the one before it, but this method can't show by how much. (+1/0) isn't settled: at a charge of +1, a further electron may well be held like the one before it, but this method can't show by how much. It isn't known whether the defect can turn negative.", "Counting from the valence-band top, the study from r²SCAN+rVV10's energies, in HSE06's gap of 3.3 eV, has (+4/+3) at 1.68 eV; (+3/+2) not settled; (+2/+1) not settled; (+1/0) not settled. That puts (+4/+3) 1.59 eV below HSE06's conduction-band bottom. Not all of that study's levels are settled.", "At a charge of +3, with one unpaired electron and 79% of the atoms' spin on one V, it has 2 O at 1.23 to 1.26 Å, where O had 2 V at 1.77 Å (of which 2 V are now 2.04 to 2.77 Å away), and lies 1.3 Å off the site, and one O atom has moved 1.2 Å towards the defect's site. At a charge of +4, it has 2 O at 1.23 to 1.26 Å, where O had 2 V at 1.77 Å (of which 2 V are now 2.03 to 2.79 Å away), and lies 1.2 Å off the site, and one O atom has moved 1.2 Å towards the defect's site.", "At a charge of +4, DD-RSH-CAM leaves a force of 3.0 eV/Å, net of any in the perfect cell, on an atom, so that state might gain up to some tenths of an eV by relaxing.", "These further numbers aren't settled. By DD-RSH-CAM's own states, at +4, +3, +2, +1 and 0, the metastable (+1/0) lies 1.82 eV below the conduction-band bottom, (+3/+2) lies 0.46 eV inside the conduction band and (+2/+1) lies 2.18 eV inside the conduction band.", "No charge more positive than +4 was calculated, though it may reach one, so a level may be missing. Only the nearest neighbours are listed, so longer bonds may be left out.", "The remaining notes are on the crystal's structure and ground state.", "The crystal lies 13 meV per atom above another structure of this formula, one from our own calculations in space group P4/n."]}, "run_times": {"this_property": ["Our DFT code, r²SCAN DFPT permittivity and Born charges with their ground state (14 atoms, 100 k-points, further k-points of its own for the field's response): 11 s on 16 vCPUs (AMD EPYC).", "Our DFT code, RPA@r²SCAN dielectric matrix at one q-point with its ground state (14 atoms, 4 k-points, 720 empty bands, 150 eV screening cutoff): 13 s on 16 vCPUs (AMD EPYC).", "Our DFT code, DD-RSH-CAM single point (14 atoms, 64 k-points): 43 s on 16 vCPUs (AMD EPYC).", "Our DFT code, DD-RSH-CAM's screened stand-in single point with band energies (14 atoms, 64 k-points, bands at 3 k-points): 58 s on 16 vCPUs (AMD EPYC).", "Our DFT code, r²SCAN single point, 2 runs (14 atoms): 7 s (48 k-points) and 10 s (224 k-points) on 4 vCPUs.", "Our DFT code, r²SCAN single point with band energies (14 atoms, 48 k-points, bands at 97 k-points): 6 s on 16 vCPUs (AMD EPYC).", "Our DFT code, r²SCAN single point with band energies, 3 runs (14 atoms): from 6 s (48 k-points, bands at 8 k-points) to 9 s (48 k-points, bands at 31 k-points) on 4 vCPUs (Intel Xeon), summing to 23 s.", "Our DFT code, HSE06 single point with band energies (14 atoms, 64 k-points, bands at 3 k-points): 33 s on 16 vCPUs (AMD EPYC).", "Our DFT code, r²SCAN DFPT Γ-point phonons, permittivity and Born charges with their ground state (14 atoms, 100 k-points, further k-points of its own for the field's response): 23 s on 16 vCPUs (AMD EPYC).", "pydefect, finite-size charge corrections, 28 runs: 2 to 4 s each on 4 vCPUs, summing to 81 s.", "Its runs, timed or not, include those on the perfect crystal, and the semilocal search for the defect's structures."]}}